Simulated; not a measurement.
{"formula": "Pb4(CO3)Cl6·H2O", "space_group": "P2_1/m", "property": "vacancy", "of": {"defect": "Pb vacancy", "site": ["Pb", "2e", 0.2498, 0.25, 0.9856], "charge": 0}, "method": {"name": "r²SCAN+rVV10 supercell, relaxed in a fixed cell", "program": "dft", "known_error": "In 25 pure metals the vacancy's energy was 0.3 eV from the measured one on average and up to 1.1 eV off, and five vacancies other than O's in compounds with a gap were 0.2 to 1.1 eV too low; no alloy or metallic compound was checked, and of magnetic compounds only two oxides, whose O vacancies were 0.3 and 0.9 eV too high."}, "notes": ["It is in a supercell of 102 atoms that repeats every 10.1 Å.", "In the compound the chemical potential of Pb is at most its element's, and wherever it is lower, the vacancy costs less by as much.", "Only the neutral defect was calculated, though in a crystal with a gap a charged one may cost less.", "An element's sites are numbered in the order in which the structure lists them.", "The values leave out spin–orbit coupling.", "The remaining notes are on the crystal's structure and ground state.", "The gap in r²SCAN+rVV10 is typically 20 to 30% too narrow, by our tests.", "With spin–orbit coupling a gap in r²SCAN+rVV10 is usually too narrow, so it needn't be nearer the real one than the gap without."], "values": {"formation_energy_with_its_atom_put_in_its_element_eV": 5.1, "element_as": "fcc Pb (space group Fm-3m)", "change_of_net_moment_muB": 0.0}, "structure": {"cell": {"a": 4.176, "b": 9.162, "c": 16.496, "beta": 91.68}, "sites": [["Pb", "2e", 0.2406, 0.25, 0.4631], ["Pb", "2e", 0.2498, 0.25, 0.9856], ["Pb", "4f", 0.3065, 0.5119, 0.7675], ["H", "4f", 0.258, 0.6667, 0.3976], ["C", "2e", 0.9097, 0.25, 0.7446], ["O", "2e", 0.173, 0.25, 0.7883], ["O", "2e", 0.7466, 0.25, 0.5655], ["O", "4f", 0.2094, 0.6273, 0.2788], ["Cl", "2e", 0.2143, 0.25, 0.2821], ["Cl", "2e", 0.7576, 0.25, 0.1043], ["Cl", "4f", 0.2606, 0.5495, 0.0863], ["Cl", "4f", 0.2666, 0.5296, 0.5869]], "relaxed_in": "r²SCAN+rVV10", "starting_structure": "a measured one from the Crystallography Open Database"}, "ground_state": {"method": "r²SCAN+rVV10", "program": "dft", "energy_above_hull_meV_per_atom": 0, "magnetic_order": "none"}, "notes_on_the_results": {"notes": ["Of the sites that DFT relaxed, the cheapest is Pb2. With no atom moved, it would take 6.45 eV in a run without spin, and perhaps far less with spin.", "Relaxing moves the nearest atoms: 8 Cl by between 1.80 Å inwards and 0.65 Å outwards; 1 O by 0.20 Å outwards. The distances that shorten by 0.4 Å or more, to under 3.6 Å, are 1 Cl–Cl from 3.64 to 2.05 Å, 1 Cl–Pb from 3.48 to 2.91 Å, 1 Cl–Cl from 3.45 to 2.79 Å, 1 Cl–Cl from 3.64 to 3.20 Å and 1 Cl–Cl from 4.18 to 3.38 Å.", "The crystal's gap in r²SCAN+rVV10 is 3.93 eV, and the vacancy leaves 2.0 empty states in it, about 2.6 eV above the valence band.", "A learned potential (PET-OMat) gave DFT its first guesses, and found no other low minimum by pushing the atoms around this vacancy. 12 further starting structures for DFT had a new bond between two of the vacancy's anions. One of those gave the lowest form. Also relaxed: Pb2 from a starting structure with bonded anions, 0.20 eV higher (its largest move is Cl's 1.78 Å and its shortest new contact is Cl–Cl at 2.02 Å); Pb2 from a starting structure with bonded anions, 0.35 eV higher (its largest move is Cl's 1.55 Å and its shortest new contact is Cl–Cl at 2.02 Å); Pb2 from its first guess, 0.51 eV higher (its largest move is Cl's 0.42 Å and its shortest new contact is Cl–Pb at 2.60 Å); Pb3 from a starting structure with bonded anions, 0.55 eV higher; Pb3 from a starting structure with bonded anions, 0.57 eV higher; Pb1 from a starting structure with bonded anions, 0.61 eV higher; Pb3 from its first guess, 0.74 eV higher; Pb1 from its first guess, 0.83 eV higher."]}, "run_times": {"this_property": ["The learned potential PET-OMat, relaxations of a supercell with a vacancy (101 atoms, 3 defect positions): 5.8 min on 16 vCPUs (Intel Xeon).", "r²SCAN+rVV10 relaxation in a fixed cell, 20 runs (4 k-points): from 64 s (102 atoms, 9 steps) to 3.8 min (101 atoms, 33 steps) on 16 vCPUs (AMD EPYC), summing to 40 min.", "r²SCAN+rVV10 single point, 43 runs: from 14 s (34 atoms, 36 k-points) to 78 s (101 atoms, 4 k-points, spin-polarised) on 16 vCPUs, summing to 34 min.", "r²SCAN+rVV10 single point (34 atoms, 12 k-points): 19 s on 4 vCPUs (AMD EPYC).", "Together these used 21 vCPU-hours.", "Its runs, timed or not, include those on the perfect crystal, but not any shared ones behind its element's energy."]}}